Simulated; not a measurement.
{"film": "amorphous In–Ga–Zn oxide (In:Ga:Zn = 1:4:1)", "defect": "an added O₂ molecule", "series": "O₂ molecules in amorphous In–Ga–Zn oxide (In:Ga:Zn = 1:4:1), from site to site", "method": "Plane-wave PAW DFT in our DFT code, at the one k-point (¼, ¼, ¼) and at the film's own fixed lattice. r²SCAN found the structures, with the middle of a smooth cutoff at 330 eV in the searches and then at 540 eV. HSE06, DD-PBE0 and HISS are single points at those structures, at 510 eV. DD-PBE0 has 1/ε∞ = 0.294 of exact exchange, by the film's calculated ε∞, and HISS is a double range-separated hybrid. An even number of electrons was relaxed without spin, and then tested for a lower magnetic state in r²SCAN, but not in the hybrids. \"HSE06, relaxed\" is no single point, but has each structure converged again in HSE06. At each charge DFT relaxed starting structures about the site. Where a first round of those gave a form of the wanted sort, with an even number of electrons, a learned potential proposed more. The lowest form of that sort was taken, which needn't be the lowest in the cell. Where hops were searched, it then settled, step by step, into any lower minimum that it reaches with its charge kept, either over less than 0.2 eV or, if that minimum is no hop away, by a way no higher than its lowest hop. The film wasn't annealed about it. The two added O stay bonded: as a molecule at 0, a superoxide at −1 and a peroxide at −2. Unlike other even forms, the molecule was relaxed with spin, as a triplet, and has to keep at least 1.4 of its spin of 2 on its own atoms. Two separate added O may lie lower, and so may the charge −4, as two oxide ions. The first starts lay within about 3.5 Å of the chosen O, and were followed wherever they relaxed to. No dispersion correction was added, which would lower a molecule's energy in the film. Its turning and rattling are treated as harmonic vibrations, which is crude in a wide void. A formation energy has the Fermi level at the same method's conduction edge, counts O from ½O₂ at rest, and has Kumagai and Oba's correction for a charge's images. A level (q/q′) is the Fermi level at which those charges' lowest forms tie. Unless they say otherwise, levels are counted from the same method's conduction edge in the perfect cell, with its atoms at rest, so a positive one is in the band. The valence edge is that cell's highest filled level, and a level under it means that the holes would rather be in the band. Two charges' forms may lie at different places, and what is calculated from both then includes the energy of that move. The edges are from a 2×2×2 mesh through Γ. Electrons that spread over more than a quarter of the atoms are the band's, and give no value. Atoms' charges and spins, lengths and harmonic wavenumbers are r²SCAN's, the last with all but the defect's own atoms held. A free energy adds the ideal gases, those atoms' modes and an O₂'s spin states, less the chosen O's three modes for each O of the film that those atoms include or replace, and no other change in the film's vibrations or edges. To see whether the glass itself had relaxed, each of r²SCAN's forms was undone and relaxed, which can miss a gain. A form one hop away wasn't, and may include one. It's the end of a hop that was recorded, and others may end lower. In, Ga and Zn count as bonded to O, F or N within 2.65, 2.35 and 2.5 Å, and to Cl within 0.35 more. Two anions are bonded within 2.1 Å, or 2.3 with Cl. A metal's count of O leaves out an added O₂. Its bond to O is broken or made if it passes that length by 0.15 Å on both sides. Coordinates are in Å from the middle of the defect's anions, or from the O that has most of a lone hole, as are a form's distances to the chosen site and to other forms. The film's change leaves out any atom that is added or taken out, with its bonds.", "film's_making": "The film is modelled by 8 cubic, periodic and stoichiometric cells of 174 atoms, with no surface and no hydrogen of their own. A learned potential cooled each from a melt, at 10 K/ps from 1,900 to 700 K, at no pressure. r²SCAN relaxed the cells to zero pressure, though a cube keeps a shear stress of about 1 GPa, and aged them: it put a vacancy (neutral, and +2) or a proton at each O, or a hydride beside each metal atom, relaxed, undid that and relaxed again, and kept any form that was over 0.04 eV lower with no O–O or metal–metal bond. A wider search can still find lower ones. A sputtered or ALD film isn't made so, and its structure may differ.", "known_errors": "At 30 sites of ten such defects in three compositions, r²SCAN's search was repeated with up to twice the starts and other random shakes. Of their 55 forms, 51 kept their energy within 0.05 eV. The other four differed by 0.3 to 0.5 eV (20 to 35% of r²SCAN's mean gap), two each way, so a search can miss a lower form. In cells four times as large, relaxed again in r²SCAN at the lower cutoff and with no new search, 55 formation energies moved by 0.13 eV, and 39 levels by 0.12 (root mean squares; both about 9% of that gap). Those of charged added O, of two holes and of two trapped electrons moved by up to 0.5. At the same structures, 16 r²SCAN levels differed in VASP by 0.04 eV, and 47 formation energies by 0.08 (root mean squares; 3 and 6% of that gap). From each method's conduction edge, 27 two-electron levels of added O, and of N, F or Cl in an O's place, lay on average 0.60 eV higher in r²SCAN than in the RPA with G₀W₀'s edge, and 0.42 higher in HSE06 (20 and 14% of G₀W₀'s gap). DD-PBE0's and HISS's differed from the RPA's by 2 and 4% of it (root mean squares).", "lab_check": "No energy or level of this defect in an amorphous film was compared with a measurement, so those and their trends with composition are unchecked. We found no sound measured energy of a peroxide of In, Ga or Zn. In crystals, the enthalpies of making Li₂O₂, SrO₂ and BaO₂ from their metals' oxides and O₂ were compared with measured ones, at 298 K and with r²SCAN's harmonic modes. HSE06's were too high by 0.29 eV for each added O (a root mean square; 49% of their size), which misses our bar of 0.2 eV, DD-PBE0's by 49%, HISS's by 41% and r²SCAN's by 27%. HSE06's changes between metals were off by 17% of the measured changes, within our bar of 50%. HSE06's gap of amorphous InGaZnO₄ is 21% under measured ones, and DD-PBE0's and HISS's are 8 to 9% over.", "cell": {"atoms": "In12 Ga48 Zn12 O102", "side_Å": 12.8, "film's_density_g/cm³": 5.53}, "site": "cell 8, site 129, an O that was chosen beside its cell's widest void", "cell's_gap_eV": {"r²SCAN": 1.56, "HSE06": 2.76, "DD-PBE0": 3.91, "HISS": 3.7, "HSE06, relaxed": 2.81}, "calculated_static_permittivity_in_the_correction": 11.9, "charges": [{"charge": "0", "starting_structures": "28", "it_is": "a triplet O₂ molecule", "bonds": ["O–O at 1.209 Å"], "its_anions": [{"atom": "O", "its_metals_(and_how_many_O_each_has)": "none", "Bader_charge_e": -0.04, "spin": 0.92}, {"atom": "O", "its_metals_(and_how_many_O_each_has)": "In at 2.62 Å (5 O)", "Bader_charge_e": -0.09, "spin": 0.89}], "from_the_chosen_site_Å": 3.48, "film's_change": {"furthest_move": "Ga by 1.20 Å", "move_over_0.5_Å": "2 Ga and 2 O", "bonds_broken": "2 Ga–O and 1 Zn–O", "bonds_made": "4 Ga–O"}, "its_own_atoms'_wavenumbers_cm⁻¹": [1542, 276, 239, 162, 149, 70], "formation_energy_eV": {"r²SCAN": 1.19, "HSE06": 1.71, "DD-PBE0": 1.71, "HISS": 1.82, "HSE06, relaxed": 1.69}, "to_add_for_a_free_energy_eV": {"against": "0.2 bar of O₂", "100 °C": 0.65}}, {"charge": "−1", "starting_structures": "14, of which 3 shared their charge with a band, or had another spin on the molecule", "it_is": "a superoxide ion", "bonds": ["O–O at 1.319 Å"], "its_anions": [{"atom": "O", "its_metals_(and_how_many_O_each_has)": "Ga at 2.10 Å (5 O), In at 2.35 Å (6 O)", "Bader_charge_e": -0.48, "spin": 0.37}, {"atom": "O", "its_metals_(and_how_many_O_each_has)": "Ga at 2.26 Å (4 O), Zn at 2.39 Å (5 O)", "Bader_charge_e": -0.36, "spin": 0.5}], "from_the_chosen_site_Å": 2.55, "film's_change": {"furthest_move": "O by 0.54 Å", "move_over_0.5_Å": "1 O", "bonds_made": "1 Zn–O"}, "its_own_atoms'_wavenumbers_cm⁻¹": [1174, 464, 296, 277, 239, 210], "highest_filled_Kohn–Sham_level,_where_it's_over_the_valence_edge_and_lies_at_the_defect,_from_the_conduction_edge_eV": {"HSE06, relaxed": -2.46}, "formation_energy_eV": {"r²SCAN": 0.18, "HSE06": 0.42, "DD-PBE0": -0.09, "HISS": -0.11, "HSE06, relaxed": 0.4}, "of_which_the_images'_correction_in_r²SCAN_eV": 0.09, "to_add_for_a_free_energy_eV": {"against": "0.2 bar of O₂", "100 °C": 0.73}}, {"charge": "−2", "starting_structures": "40", "it_is": "a peroxide ion", "bonds": ["O–O at 1.463 Å"], "its_anions": [{"atom": "O", "its_metals_(and_how_many_O_each_has)": "Ga at 1.88 Å (3 O), Ga at 2.23 Å (4 O)", "Bader_charge_e": -0.73}, {"atom": "O", "its_metals_(and_how_many_O_each_has)": "Ga at 1.95 Å (5 O), In at 2.24 Å (5 O)", "Bader_charge_e": -0.73}], "from_the_chosen_site_Å": 2.23, "film's_change": {"furthest_move": "Ga by 1.10 Å", "move_over_0.5_Å": "2 Ga and 1 O", "bonds_broken": "1 In–O and 1 Ga–O", "bonds_made": "2 Ga–O"}, "its_own_atoms'_wavenumbers_cm⁻¹": [931, 541, 518, 354, 297, 280], "formation_energy_eV": {"r²SCAN": -0.47, "HSE06": -0.41, "DD-PBE0": -1.38, "HISS": -1.31, "HSE06, relaxed": -0.47}, "of_which_the_images'_correction_in_r²SCAN_eV": 0.36, "to_add_for_a_free_energy_eV": {"against": "0.2 bar of O₂", "100 °C": 0.79}}], "between_the_charges'_forms_in_r²SCAN_Å": {"0 and −1": 4.6, "0 and −2": 4.7, "−1 and −2": 0.9}, "levels_from_the_conduction_edge_eV": {"(0/−2)": {"r²SCAN": -0.83, "HSE06": -1.06, "DD-PBE0": -1.54, "HISS": -1.56, "HSE06, relaxed": -1.08}, "(0/−1)": {"r²SCAN": -1.01, "HSE06": -1.28, "DD-PBE0": -1.8, "HISS": -1.93, "HSE06, relaxed": -1.29}, "(−1/−2)": {"r²SCAN": -0.65, "HSE06": -0.84, "DD-PBE0": -1.29, "HISS": -1.19, "HSE06, relaxed": -0.87}}, "correlation_energy_U,_the_second_electron's_level_less_the_first's_eV": {"r²SCAN": 0.36, "HSE06": 0.44, "DD-PBE0": 0.51, "HISS": 0.74, "HSE06, relaxed": 0.43}, "stablest_of_these_charges_at_the_conduction_edge,_before_any_hop": {"r²SCAN": "−2", "HSE06": "−2", "DD-PBE0": "−2", "HISS": "−2", "HSE06, relaxed": "−2"}, "those_methods_agree_on_it": true, "notes": ["At charge 0, the film doesn't go back once the defect is undone, but in r²SCAN stays 0.13 eV over where it began."], "note_on_the_runs": "A run of rough relaxations has up to four, with the time of all and the steps of the longest.", "run_times": ["rough r²SCAN relaxations of a search, in our DFT code, 8 runs (174 to 176 atoms): 40 to 2,837 s each on 8 vCPUs (AMD EPYC, Intel Xeon).", "rough r²SCAN relaxations of a search, in our DFT code, 28 runs (174 to 176 atoms): 107 to 1,530 s each on 4 vCPUs (AMD EPYC, Intel Xeon).", "relaxations with a learned potential, and not DFT, 2 runs (176 atoms): 6 s each on one shared H100.", "r²SCAN relaxation and single point, in our DFT code (176 atoms): 679 s on 16 vCPUs (AMD EPYC).", "single points in HSE06, DD-PBE0, HISS, with the search for lower states, in our DFT code, 4 runs (174 to 176 atoms): 38 to 182 s each on one H100.", "HSE06 relaxation and single point, in our DFT code, 4 runs (174 to 176 atoms): 22 to 59 s each on one H100.", "r²SCAN force constants by finite differences, in our DFT code, 4 runs (174 to 176 atoms): 200 to 1,075 s each on 8 vCPUs (AMD EPYC, Intel Xeon).", "r²SCAN relaxation and single point, in our DFT code, 5 runs (174 to 176 atoms): 142 to 524 s each on 8 vCPUs (AMD EPYC, Intel Xeon).", "the molecule O₂ in each method, in our DFT code (2 atoms): 68 s on one H200.", "single points in r²SCAN, HSE06, DD-PBE0, HISS, with the search for lower states, in our DFT code (174 atoms): 137 s on one H100.", "single points in HSE06, with the search for lower states, in our DFT code (174 atoms): 43 s on one H100."]}